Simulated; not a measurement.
{"formula": "Y3IrIn3Si2", "space_group": "P-62m", "property": "relaxed structure and formation energy", "method": {"name": "r²SCAN", "program": "dft", "known_error": "On alloys and other crystals with few anions or none in our tests, it missed measured formation enthalpies by 0.05 eV per atom and volumes by 1.5% on average. Its competing phases and elements may have used any of our builds. Put on one zero, their energies agreed within 0.13 meV per atom in nine of ten, but about one magnetic run in fifty ended in another state."}, "notes": ["A learned potential took the relaxation's first steps, and DFT finished it. No distortion of lower symmetry was looked for, except any that an order of spins or orbitals brings, so the crystal may be unstable against one.", "The values with spin–orbit coupling rest on a further run, with no atom moved. All the others leave it out.", "The hull is built from a list of measured and predicted phases of these elements, in the same method. Most of those were relaxed by a learned potential and then loosely by DFT, which in a few left the potential's cell as it was.", "In our tests the cohesive energies of 22 transition metals missed by 0.4 eV per atom on average, and a compound carries its elements' errors in proportion.", "The states at the Fermi level are averaged over about 0.1 eV.", "The formation energy is relative to hcp Y (ferromagnetic in r²SCAN, unlike the real metal; the moments lower that metal by about 40 meV per Y atom), fcc Ir, tetragonal In and diamond Si.", "Our list of phases has no other structure of this formula, so none was compared."], "structure": {"cell": {"a": 7.214, "c": 4.31}, "sites": [["Y", "3f", 0.4066, 0, 0], ["Ir", "1a", 0, 0, 0], ["In", "3g", 0.7538, 0, 0.5], ["Si", "2d", "1/3", "2/3", 0.5]], "relaxed_in": "r²SCAN", "before_relaxation": {"source": "a calculated one from the Alexandria database", "space_group": "P-62m", "cell": {"a": 7.249, "c": 4.315}, "sites": [["Y", "3f", 0.4069, 0, 0], ["Ir", "1a", 0, 0, 0], ["In", "3g", 0.7528, 0, 0.5], ["Si", "2d", "1/3", "2/3", 0.5]]}}, "values": {"formation_energy_eV_per_atom": -0.765, "energy_above_hull_meV_per_atom": 59, "cohesive_energy_eV_per_atom": 4.77, "band_gap_eV": 0.0, "states_at_fermi_level_per_eV_per_atom": 0.22, "unenhanced_sommerfeld_coefficient_mJ_per_K2_per_mol_of_atoms": 0.53, "density_g_per_cm3": 7.35, "volume_Å3_per_atom": 21.58, "magnetic_order": "none", "formation_energy_with_spin_orbit_eV_per_atom": -0.765, "band_gap_with_spin_orbit_eV": 0.0, "states_at_fermi_level_with_spin_orbit_per_eV_per_atom": 0.23, "dimensions_of_bonding": 3, "is_polar": false, "nearest_neighbours_Å": {"In–Si": 2.77, "Ir–In": 2.79, "Y–Ir": 2.93}, "neighbours": {"Y": "1 Ir at 2.93 Å, 4 Si at 3.07 Å and 6 In (2 at 3.30 and 4 at 3.35 Å)", "Ir": "6 In at 2.79 Å and 3 Y at 2.93 Å", "In": "2 Si at 2.77 Å, 2 Ir at 2.79 Å, 2 In at 3.08 Å and 6 Y (2 at 3.30 and 4 at 3.35 Å)", "Si": "3 In at 2.77 Å and 6 Y at 3.07 Å"}, "shortest_distances_of_other_pairs_Å": {"Y–Y": 3.79}, "lowest_mixture_of_other_formulas": [{"formula": "Y3In5", "space_group": "Pnma", "share_of_atoms": 0.5, "formation_energy_eV_per_atom": -0.621, "structure_is_from": "the Materials Project"}, {"formula": "Y2IrSi3", "space_group": "P6_3/mmc", "share_of_atoms": 0.333, "formation_energy_eV_per_atom": -1.006, "structure_is_by_analogy": true}, {"formula": "YIr2Si2", "space_group": "I4/mmm", "share_of_atoms": 0.139, "formation_energy_eV_per_atom": -1.175, "structure_is_from": "the Materials Project"}, {"formula": "YIn3", "space_group": "Pm-3m", "share_of_atoms": 0.028, "formation_energy_eV_per_atom": -0.528, "structure_is_from": "the Materials Project"}], "energy_above_that_mixture_meV_per_atom": 59}, "notes_on_the_results": {"notes": ["No lower state came from starting with parallel spins."]}, "run_times": {"relaxation_and_ground_state": ["The learned potential PET-MAD, first guess at the structure, which DFT may not use (9 atoms): 10 s on 4 vCPUs (AMD EPYC).", "r²SCAN single point, 5 runs (9 atoms): from 11 s (200 k-points, light settings) to 19 s (588 k-points) on 4 vCPUs (AMD EPYC), summing to 80 s.", "r²SCAN relaxation (9 atoms, 243 k-points, 5 steps): 18 s on 4 vCPUs (AMD EPYC).", "r²SCAN relaxation (9 atoms, 588 k-points, 4 steps): 11 s on 16 vCPUs (AMD EPYC).", "r²SCAN single point with band energies (9 atoms, 324 k-points, bands at 116 k-points): 12 s on 16 vCPUs (AMD EPYC).", "r²SCAN single point with density of states (9 atoms, 112 k-points, 896-point k-mesh for the density of states): 17 s on 4 vCPUs (AMD EPYC).", "r²SCAN+SOC single point with density of states (9 atoms, 112 k-points, 896-point k-mesh for the density of states): 18 s on 16 vCPUs (AMD EPYC).", "Together these used 19 vCPU-minutes."]}}